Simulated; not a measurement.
{"formula": "Ti2TaPd3", "space_group": "Cmmm", "property": "relaxed structure and formation energy", "method": {"name": "r²SCAN", "program": "dft", "known_error": "On alloys and other crystals with few anions or none in our tests, it missed measured formation enthalpies by 0.05 eV per atom and volumes by 1.5% on average. Its competing phases and elements may have used any of our builds. Put on one zero, their energies agreed within 0.13 meV per atom in nine of ten, but about one magnetic run in fifty ended in another state."}, "notes": ["A learned potential took the relaxation's first steps, and DFT finished it. No distortion of lower symmetry was looked for, except any that an order of spins or orbitals brings, so the crystal may be unstable against one.", "The values with spin–orbit coupling rest on a further run, with no atom moved and the spins started along c. All the others leave it out.", "The hull is built from a list of measured and predicted phases of these elements, in the same method. Most of those were relaxed by a learned potential and then loosely by DFT, which in a few left the potential's cell as it was.", "In our tests the cohesive energies of 22 transition metals missed by 0.4 eV per atom on average, and a compound carries its elements' errors in proportion.", "The states at the Fermi level are averaged over about 0.1 eV.", "A label such as Pd1 counts that element's sites, in the structure's order.", "The formation energy is relative to ω-Ti (lower in r²SCAN than its usual form), bcc Ta and fcc Pd (ferromagnetic in r²SCAN, unlike the real metal; the moments lower that metal by about 10 meV per Pd atom).", "Our list of phases has no other structure of this formula, so none was compared.", "r²SCAN can give a metal moments that are too large, or that the real one lacks, and can choose the wrong order."], "structure": {"cell": {"a": 3.977, "b": 11.881, "c": 3.962}, "sites": [["Ti", "4i", 0, 0.3347, 0], ["Ta", "2a", 0, 0, 0], ["Pd", "2c", 0.5, 0, 0.5], ["Pd", "4j", 0, 0.1672, 0.5]], "relaxed_in": "r²SCAN", "before_relaxation": {"source": "a calculated one from the Alexandria database", "space_group": "Cmmm", "cell": {"a": 4, "b": 11.946, "c": 3.98}, "sites": [["Ti", "4i", 0, 0.335, 0], ["Ta", "2a", 0, 0, 0], ["Pd", "2c", 0.5, 0, 0.5], ["Pd", "4j", 0, 0.1676, 0.5]]}}, "values": {"formation_energy_eV_per_atom": -0.429, "energy_above_hull_meV_per_atom": 85, "cohesive_energy_eV_per_atom": 5.37, "band_gap_eV": 0.0, "states_at_fermi_level_per_eV_per_atom": 0.78, "unenhanced_sommerfeld_coefficient_mJ_per_K2_per_mol_of_atoms": 1.84, "density_g_per_cm3": 10.57, "volume_Å3_per_atom": 15.6, "magnetic_order": "antiferromagnetic", "kind_of_order_is_decided_in_this_method": true, "net_moment_μB_per_formula_unit": 0.0, "formation_energy_with_spin_orbit_eV_per_atom": -0.429, "band_gap_with_spin_orbit_eV": 0.0, "states_at_fermi_level_with_spin_orbit_per_eV_per_atom": 0.79, "dimensions_of_bonding": 3, "is_polar": false, "nearest_neighbours_Å": {"Ti–Pd": 2.79, "Pd–Pd": 2.8, "Ti–Ta": 2.8}, "neighbours": {"Ti": "8 Pd (2 at 2.79 and 6 at 2.81 Å), 2 Ta at 2.80 Å and 2 Ti at 2.83 Å [cuboctahedron]", "Ta": "4 Ti at 2.80 Å and 8 Pd at 2.81 Å [cuboctahedron]", "Pd1": "4 Ti at 2.79 Å, 4 Ta at 2.81 Å and 4 Pd at 2.81 Å [cuboctahedron]", "Pd2": "4 Pd (2 at 2.80 and 2 at 2.81 Å), 2 Ta at 2.81 Å and 6 Ti at 2.81 Å [cuboctahedron]"}, "shortest_distances_of_other_pairs_Å": {"Ta–Ta": 3.96}, "lowest_mixture_of_other_formulas": [{"formula": "Ti2Pd3", "space_group": "Cmcm", "share_of_atoms": 0.833, "formation_energy_eV_per_atom": -0.616, "structure_is_from": "the Materials Project"}, {"formula": "Ta", "space_group": "P-42_1m", "share_of_atoms": 0.167, "formation_energy_eV_per_atom": -0.01, "lies_below_the_elements_reference": true, "structure_is_from": "the Materials Project"}], "energy_above_that_mixture_meV_per_atom": 85}, "run_times": {"relaxation_and_ground_state": ["The learned potential PET-MAD, first guess at the structure, which DFT may not use (6 atoms): 12 s on 4 vCPUs (AMD EPYC).", "r²SCAN single point, 16 runs: from 8 s (6 atoms, 324 k-points, light settings) to 39 s (12 atoms, 189 k-points, spin-polarised, light settings) on 4 vCPUs (AMD EPYC), summing to 4.7 min.", "r²SCAN single point, 3 runs (spin-polarised): from 13 s (12 atoms, 200 k-points, light settings) to 29 s (12 atoms, 540 k-points) on 16 vCPUs (AMD EPYC), summing to 55 s.", "r²SCAN relaxation, 5 runs (spin-polarised): from 12 s (6 atoms, 400 k-points, 5 steps) to 47 s (12 atoms, 540 k-points, 5 steps) on 16 vCPUs (AMD EPYC), summing to 2.3 min.", "r²SCAN single point with band energies (12 atoms, 540 k-points, bands at 193 k-points, spin-polarised): 56 s on 16 vCPUs (AMD EPYC).", "r²SCAN single point with density of states (12 atoms, 128 k-points, 1,024-point k-mesh for the density of states, spin-polarised): 40 s on 16 vCPUs (AMD EPYC).", "r²SCAN+SOC single point with density of states (12 atoms, 128 k-points, 1,024-point k-mesh for the density of states): 55 s on 16 vCPUs (AMD EPYC).", "Together these used 1.9 vCPU-hours."]}}